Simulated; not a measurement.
{"formula": "Eu4N2HBr", "space_group": "R-3m", "property": "band gap", "method": {"name": "HSE06, without phonons or spin–orbit coupling", "program": "our DFT code", "known_error": "In our tests on three rock-salt chalcogenides of divalent europium, HSE06's gap was 1 to 1.5 eV narrower than the measured one, and we have no test on its other compounds."}, "notes": ["The least direct gap is taken within one spin.", "With divalent europium this gap depends on the code: VASP's is usually about 0.3 eV narrower than our DFT code's.", "HSE06's band edges were sought on its k-mesh, at points where the ground state's bands lie at or near their edges, and where its own levels pointed to a narrower gap. So a place that symmetry doesn't fix is usually taken from those bands, and is only rough.", "HSE06 with spin–orbit coupling isn't set up here for magnets.", "Coordinates of k are in the reciprocal axes of the conventional cell.", "The remaining notes are on the crystal's structure and ground state.", "r²SCAN can make the volume of a compound of divalent Eu 5% too small.", "r²SCAN can choose the wrong magnetic order in a metal."], "caution": "The crystal's structure or ground state is in some doubt; see the notes after the results.", "values": {"band_gap_eV": 0.6, "gap_type": "indirect", "valence_top_at": "near k = (0.14, 0.14, 1.5)", "conduction_bottom_at": "zone-boundary point k = (0, 0.5, 1)", "least_direct_gap_eV": 0.68, "least_direct_gap_at": "zone-boundary point k = (0, 0.5, 1)", "band_gap_with_spin_orbit_eV": null}, "structure": {"cell": {"a": 3.705, "c": 39.972}, "sites": [["Eu", "6c", 0, 0, 0.1082], ["Eu", "6c", 0, 0, 0.374], ["N", "6c", 0, 0, 0.2577], ["H", "3a", 0, 0, 0], ["Br", "3b", 0, 0, 0.5]], "relaxed_in": "r²SCAN", "starting_structure": "a calculated one, made by putting other elements into a structure from the Materials Project or the Crystallography Open Database and relaxing it with the learned potential PET-OMat"}, "ground_state": {"method": "r²SCAN", "program": "our DFT code", "energy_above_hull_meV_per_atom": 5, "band_gap_eV": 0.0, "magnetic_order": "ferromagnetic", "kind_of_order_is_decided_in_this_method": false}, "notes_on_the_results": {"notes": ["Both edges belong to the majority spin.", "The structure was relaxed as a metal's, since r²SCAN leaves it no gap.", "The remaining notes are on the crystal's structure and ground state.", "The magnetic order is undecided, since the lowest states are too close to rank with confidence.", "r²SCAN puts europium's filled 4f states too high, which often closes a gap, and then makes its magnetic order unreliable. In that functional the crystal's electrons nearly fill whole bands, so the real one may well be a semiconductor."]}, "run_times": {"this_property": ["Our DFT code, HSE06 single point with band energies, 3 runs (8 atoms, 121 k-points, spin-polarised): from 37 s (bands at 6 k-points) to 95 s (bands at 7 k-points) on 16 vCPUs, summing to 3.0 min.", "Our DFT code, PBEsol+U single point, 2 runs (8 atoms, 16 k-points, spin-polarised): 7 to 9 s each on 4 vCPUs (Intel Xeon).", "Our DFT code, PBEsol+U search for the lowest filling of the orbitals (8 atoms, 16 k-points, spin-polarised, light settings): 14 s on 4 vCPUs (Intel Xeon).", "Together these used 50 vCPU-minutes."]}}